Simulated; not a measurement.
{"formula": "Y8As3Te4Se", "space_group": "R-3m", "property": "relaxed structure and formation energy", "method": {"name": "r²SCAN+rVV10", "program": "dft"}, "notes": ["A learned potential took the relaxation's first steps, and DFT finished it. No distortion of lower symmetry was looked for, except any that an order of spins or orbitals brings, so the crystal may be unstable against one.", "The values with spin–orbit coupling rest on a further run, with no atom moved. All the others leave it out.", "The hull is built from a list of measured and predicted phases of these elements, in the same method. Most of those were relaxed by a learned potential and then loosely by DFT, which in a few left the potential's cell as it was.", "In our tests the cohesive energies of 22 transition metals missed by 0.4 eV per atom on average, and a compound carries its elements' errors in proportion.", "The states at the Fermi level are averaged over about 0.1 eV.", "A label such as Y1 counts that element's sites, in the structure's order.", "Our list of phases has no other structure of this formula, so none was compared."], "structure": {"cell": {"a": 8.35, "c": 21.135}, "sites": [["Y", "6c", 0, 0, 0.2388], ["Y", "18h", 0.1639, 0.8361, 0.0943], ["As", "9d", 0.5, 0, 0.5], ["Te", "3a", 0, 0, 0], ["Te", "9e", 0.5, 0, 0], ["Se", "3b", 0, 0, 0.5]], "relaxed_in": "r²SCAN+rVV10", "before_relaxation": {"source": "a calculated one from the Alexandria database", "space_group": "R-3m", "cell": {"a": 8.397, "c": 21.256}, "sites": [["Y", "6c", 0, 0, 0.2389], ["Y", "18h", 0.164, 0.836, 0.0943], ["As", "9d", 0.5, 0, 0.5], ["Te", "3a", 0, 0, 0], ["Te", "9e", 0.5, 0, 0], ["Se", "3b", 0, 0, 0.5]]}}, "values": {"formation_energy_eV_per_atom": -1.79, "energy_above_hull_meV_per_atom": 13, "cohesive_energy_eV_per_atom": 5.33, "band_gap_eV": 0.0, "states_at_fermi_level_per_eV_per_atom": 0.33, "unenhanced_sommerfeld_coefficient_mJ_per_K2_per_mol_of_atoms": 0.77, "density_g_per_cm3": 5.95, "volume_Å3_per_atom": 26.59, "magnetic_order": "none", "formation_energy_with_spin_orbit_eV_per_atom": -1.785, "band_gap_with_spin_orbit_eV": 0.0, "states_at_fermi_level_with_spin_orbit_per_eV_per_atom": 0.33, "dimensions_of_bonding": 3, "is_polar": false, "nearest_neighbours_Å": {"Y–As": 2.84, "Y–Se": 2.89, "Y–Te": 3.1}, "neighbours": {"Y1": "3 As at 2.85 Å and 3 Te at 3.13 Å [YAs₃Te₃ octahedron, angles 84 to 94°]", "Y2": "2 As at 2.84 Å, 1 Se at 2.89 Å and 3 Te (1 at 3.10 and 2 at 3.14 Å) [YAs₂SeTe₃ octahedron, angles 83 to 95°]", "As": "6 Y (4 at 2.84 and 2 at 2.85 Å)", "Te1": "6 Y at 3.10 Å", "Te2": "6 Y (2 at 3.13 and 4 at 3.14 Å)", "Se": "6 Y at 2.89 Å"}, "shortest_distances_of_other_pairs_Å": {"Y–Y": 3.86}, "lowest_mixture_of_other_formulas": [{"formula": "Y2AsTe", "space_group": "P6_3/mmc", "share_of_atoms": 0.75, "formation_energy_eV_per_atom": -1.787, "structure_is_by_analogy": true}, {"formula": "Y2TeSe", "space_group": "P6_3/mmc", "share_of_atoms": 0.25, "formation_energy_eV_per_atom": -1.85, "structure_is_by_analogy": true}], "energy_above_that_mixture_meV_per_atom": 13}, "notes_on_the_results": {"notes": ["Through its 3 As and 3 Te, Y1 shares edges with 12 Y, and corners with 6 Y (Y–As/Te–Y 180°). Through its 2 As, 3 Te and 1 Se, Y2 shares edges with 12 Y, and corners with 6 Y (Y–As/Se/Te–Y 180°).", "The formation energy is relative to hcp Y (ferromagnetic in r²SCAN+rVV10, unlike the real metal; the moments lower that metal by about 40 meV per Y atom), grey As, trigonal Te and trigonal Se.", "No lower state came from starting with parallel spins."], "on_the_method": {"known_error": "On compounds with a large volume per atom in our tests, it missed measured formation enthalpies by 0.06 eV per atom and volumes by 1.7% on average. Its competing phases and elements may have used any of our builds. Put on one zero, their energies agreed within 0.13 meV per atom in nine of ten, but about one magnetic run in fifty ended in another state."}}, "run_times": {"relaxation_and_ground_state": ["The learned potential PET-MAD, first guess at the structure, which DFT may not use (16 atoms): 13 s on 4 vCPUs (AMD EPYC).", "r²SCAN+rVV10 single point, 2 runs (16 atoms): 9 s (108 k-points, light settings) and 31 s (3×3×3 k-mesh, spin-polarised) on 4 vCPUs (AMD EPYC).", "r²SCAN+rVV10 single point, 3 runs (16 atoms): from 10 s to 12 s (both of those: 108 k-points, spin-polarised, light settings) on 16 vCPUs, summing to 32 s.", "r²SCAN+rVV10 relaxation (16 atoms, 108 k-points, 5 steps): 16 s on 16 vCPUs (Intel Xeon).", "r²SCAN+rVV10 single point with band energies (16 atoms, 5×5×5 k-mesh, bands at 65 k-points): 10 s on 16 vCPUs (AMD EPYC).", "r²SCAN+rVV10 single point with density of states (16 atoms, 4×4×4 k-mesh, 8×8×8 k-mesh for the density of states): 11 s on 16 vCPUs (AMD EPYC).", "r²SCAN+rVV10+SOC single point with density of states (16 atoms, 4×4×4 k-mesh, 8×8×8 k-mesh for the density of states): 45 s on 16 vCPUs (Intel Xeon).", "Together these used 34 vCPU-minutes."]}}